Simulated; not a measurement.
{"formula": "BaPt2SnAs", "space_group": "P2_1/m", "property": "plasma frequency and Fermi velocity", "method": {"name": "r²SCAN", "program": "The DFT code and BoltzTraP2 26.3.1", "known_error": "In our tests on 28 metals, its plasma frequencies missed the measured ones by 13% in the median and were mostly too high, most of all in the magnets Fe and FeSn, at 1.7 and 2.6 times the measured."}, "notes": ["BoltzTraP2 interpolated the bands from 1899 irreducible k-points. The sums over the Fermi surface are at 300 K, without spin–orbit coupling. The plasma frequency is Drude's, unscreened. All electrons are taken to have one mean free path λ, which isn't calculated. Correlations that make electrons heavier are left out."], "structure": {"cell": {"a": 4.784, "b": 4.702, "c": 10.171, "beta": 92.2}, "sites": [["Ba", "2e", 0.2367, 0.25, 0.2645], ["Pt", "2e", 0.2591, 0.25, 0.6007], ["Pt", "2e", 0.8105, 0.25, 0.0035], ["Sn", "2e", 0.2979, 0.25, 0.8794], ["As", "2e", 0.7518, 0.25, 0.4998]], "relaxed_in": "r²SCAN", "starting_structure": "a calculated one from the Open Quantum Materials Database"}, "values": {"plasma_frequency_eV": 4.04, "rms_fermi_velocity_1e5_m_per_s": 6.1, "resistivity_times_mean_free_path_1e-16_ohm_m2": 19.9, "lowest_plasma_frequency_eV": 2.32, "highest_plasma_frequency_eV": 4.94, "resistivity_times_mean_free_path_along_best_axis_1e-16_ohm_m2": 13.6, "resistivity_times_mean_free_path_along_worst_axis_1e-16_ohm_m2": 60.6}, "ground_state": {"method": "r²SCAN", "program": "dft", "energy_above_hull_meV_per_atom": 53, "magnetic_order": "none"}, "notes_on_the_results": {"notes": ["The plasma frequency is 4.94 eV along b, 4.39 along a and 2.32 normal to the ab plane, with a root mean square of 4.04. On their own k-mesh, these sums have 0.38 states per eV and atom at the Fermi level.", "The resistivity times λ is 13.6 × 10⁻¹⁶ Ω m² along b, 16.6 along a and 60.6 normal to the ab plane, with a harmonic mean of 19.9."]}, "run_times": {"this_property": ["r²SCAN single point with band energies, 8 runs (10 atoms, 196 k-points): from 15 s (bands at 105 k-points) to 39 s (bands at 949 k-points) on 16 vCPUs (AMD EPYC), summing to 3.5 min.", "BoltzTraP2, band interpolation and Boltzmann transport, 4 runs (10 atoms, 6 bands): from 3 s (105 irreducible k-points) to 25 s (1,899 irreducible k-points) on 4 vCPUs (AMD EPYC), summing to 39 s.", "Together these used 59 vCPU-minutes."]}}